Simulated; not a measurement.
{"formula": "LaPd5", "space_group": "P6/mmm", "property": "Raman spectrum", "method": {"name": "harmonic modes at Γ, from force constants by perturbation theory in r²SCAN", "program": "The DFT code, with our own scripts for the modes and their symmetries", "known_error": "In our tests on 8 metals, half of 23 measured Raman lines were met within 2.1%, but three were 13 to 15% off."}, "notes": ["The lines' areas aren't calculated.", "The k-points can move a metal's low modes far: in our tests a denser mesh raised one by half in one metal, and made a large imaginary one real in another."], "caution": "Some of these results are doubtful; see the notes after them.", "structure": {"cell": {"a": 5.346, "c": 4.465}, "sites": [["La", "1a", 0, 0, 0], ["Pd", "2c", "1/3", "2/3", 0], ["Pd", "3g", 0.5, 0, 0.5]], "relaxed_in": "r²SCAN", "starting_structure": "a measured one from the Crystallography Open Database"}, "values": {"lines_allowed_by_symmetry": 1, "strongest_line_cm-1": 102, "strongest_line_percent_of_area": null, "strongest_line_efficiency_1e-9_per_cm_per_sr": null, "total_efficiency_1e-9_per_cm_per_sr": null, "lines": [{"frequency_cm-1": 102, "symmetry": "E2g", "kinetic_energy_and_motion": "Pd 100%"}], "optical_modes_by_where_symmetry_allows_them": {"Raman": "E2g", "infrared": "2A2u + 3E1u", "neither Raman nor infrared": "B1g + B1u + B2u + E2u"}}, "ground_state": {"method": "r²SCAN", "program": "dft", "energy_above_hull_meV_per_atom": 0, "magnetic_order": "none"}, "notes_on_the_results": {"notes": ["In r²SCAN the crystal has no gap, so any laser would be in resonance.", "In its harmonic spectrum, by frozen waves, a mode at Γ or on the zone's boundary is too soft, beside the calculation's noise, to be sure of its frequency or that it's real."]}, "run_times": {"this_property": ["r²SCAN DFPT Γ-point phonons with their ground state (6 atoms, 891 k-points): 5.5 min on 16 vCPUs (AMD EPYC)."]}}